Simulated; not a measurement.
{"formula": "MnF2", "space_group": "P4_2/mnm", "property": "the optical frequencies, with the atoms that move in each", "method": {"name": "lattice dynamics at Γ, starting from the crystal as relaxed in vdW-DF-cx", "program": "VASP 6.6.1", "run_in": "vdW-DF-cx", "as_run": ["VASP calculated the vibrations at Γ from displacements in vdW-DF-cx, for the relaxed crystal, in its magnetic order."], "in_general": "The harmonic frequencies at the zone centre of the primitive cell are calculated in the ground state's own method and magnetic order, for a metal or an insulator. They leave out the longitudinal shift, anharmonicity and the rest of the zone, so they can't show that a crystal is stable. Against 15 or more crystals' measurements, r²SCAN's and HSE06's highest frequency was typically 2 or 3% off, more if soft. Our DFT code gives the force constants, or VASP the forces on displaced atoms, from which our own scripts take them. The scripts impose the crystal's symmetry and the acoustic sum rule, and find the modes."}, "notes": ["VASP calculated the vibrations at Γ from displacements in vdW-DF-cx, for the relaxed crystal, in its magnetic order."], "structure": {"cell": {"a": 4.882, "c": 3.3}, "sites": [["Mn", "2a", 0, 0, 0], ["F", "4f", 0.3036, 0.3036, 0]], "relaxed_in": "vdW-DF-cx", "starting_structure": "a measured one from the Crystallography Open Database"}, "values": {"lowest_optical_vibration_at_Γ_in_cm⁻¹": 51, "highest_vibration_at_Γ_without_the_longitudinal_shift_in_cm⁻¹": 451}, "notes_on_the_results": {"notes": ["Optical vibrations at Γ in cm⁻¹, each with the element that has the largest share of its kinetic energy: 51 (100% F), 111 (79% Mn), 146 (×2, 74% F), 214 (100% F), 214 (×2, 100% F), 246 (×2, 98% Mn), 254 (59% F), 299 (79% F), 303 (100% F), 340 (×2, 83% F), 451 (100% F). In a polar crystal these are the transverse frequencies.", "Each element's frequency in cm⁻¹, if one of its atoms moved in every primitive cell, all in step, with the other atoms held, as a root mean square over sites and directions: Mn 193 and F 254. That leaves out the forces between an atom and its own copies, the nearest 3.3 Å away, so an atom that moved alone could be far faster. The root mean square of all the frequencies at Γ, with the three acoustic ones as zero, is 235 cm⁻¹."]}, "run_times": {"this_calculation": ["VASP, vdW-DF-cx forces in one displaced cell for Γ phonons, 5 runs (6 atoms, 180 k-points, spin-polarised): 64 s to 2.5 min each on 16 vCPUs, summing to 8.7 min."]}}